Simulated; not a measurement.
{"series": "Hf(N(CH3)2)2(Cp)* → Hf(N(CH3)2)(Cp)* + N(CH3)2* (Cp is cyclopentadienyl, C5H5), on the clean faces of conductors", "what_changes": "the face", "about": "These values are gathered from the members' own records, and the series may have further members that aren't given here. A pair of members is compared in the methods that have both. The methods disagree on it if two put it in opposite orders, each by more than any stated margin, and it's otherwise too close to tell if one is within that margin. Signs are counted likewise. A percentage is null where the mean size is within the margin. Agreement between methods doesn't show that they're right.", "quantities": [{"quantity": "the reaction's energy, in eV", "methods_and_checks": ["Plane-wave PAW DFT. rev-vdW-DF2 made the structures and vibrations, from starts that learned potentials proposed, and r²SCAN+rVV10, optB88-vdW and RPBE are single points on those structures. optB88-vdW is close kin to rev-vdW-DF2, so their agreement shows little, and RPBE has no dispersion, so it binds large fragments too weakly. A star marks what is adsorbed. Each fragment is alone in its cell on a clean face, where a film that grows is crowded and rough. Energies are electronic, with no zero-point energy unless they say so. Against 9 binding energies of H, O and small molecules on Ru, Rh and Ir, derived from measurements, the mean absolute error was 0.33 eV (29% of the mean size) in rev-vdW-DF2, 0.49 (43%) in r²SCAN+rVV10, 0.33 (29%) in optB88-vdW and 0.29 (25%) in RPBE. In rev-vdW-DF2, all of them were too strong. RPBE's error is mostly that of NH₃ and two alkanes, which it binds too weakly or not at all. In rev-vdW-DF2, 7 differences between them of over 0.2 eV (0.61 on average) were 25% off, and 100% had the right sign. So rev-vdW-DF2 missed our pass mark (0.2 eV and 25%, with differences under 50% off and 85% right in sign). Trends between faces are barely tested. No measured case had a halogen, a precursor or a large ligand, or was on Mo or a compound. In all 26 whole reactions that were checked against tabulated enthalpies (of metal halides, carbonyls and RuO₄), all four methods put the way from the gaseous precursor to the film too far uphill, by a mean 1.6 to 1.9 eV a molecule (47% to 57% of the mean size). Their spread doesn't show this error, and how it's shared among the steps is unknown."], "members": [{"member": "HfN(100)", "rev-vdW-DF2": 0.09, "r²SCAN+rVV10": -0.01, "optB88-vdW": 0.05, "RPBE": -0.35}, {"member": "HfSi(210)", "rev-vdW-DF2": 0.41, "r²SCAN+rVV10": 0.54, "optB88-vdW": 0.43, "RPBE": 0.01}], "agreement": {"margin": 0.05, "all methods but RPBE": {"on_each_member's_sign": {"agree": 1, "disagree": 0, "too_close_to_tell": 1}, "on_each_pair's_order": {"agree": 1, "disagree": 0}}, "all methods": {"on_each_member's_sign": {"agree": 0, "disagree": 1, "too_close_to_tell": 1}, "on_each_pair's_order": {"agree": 1, "disagree": 0}}, "r²SCAN+rVV10 against rev-vdW-DF2": {"on_each_member's_sign": {"agree": 1, "disagree": 0, "too_close_to_tell": 1}, "on_each_pair's_order": {"agree": 1, "disagree": 0}, "mean_difference": 0.015, "mean_absolute_difference_as_percent_of_the_mean_size": 46.0, "mean_absolute_difference_in_changes_between_members_as_percent_of_their_mean_size": 71.9}, "optB88-vdW against rev-vdW-DF2": {"on_each_member's_sign": {"agree": 1, "disagree": 0, "too_close_to_tell": 1}, "on_each_pair's_order": {"agree": 1, "disagree": 0}, "mean_difference": -0.01, "mean_absolute_difference_as_percent_of_the_mean_size": 12.0, "mean_absolute_difference_in_changes_between_members_as_percent_of_their_mean_size": 18.8}, "RPBE against rev-vdW-DF2": {"on_each_member's_sign": {"agree": 0, "disagree": 1, "too_close_to_tell": 1}, "on_each_pair's_order": {"agree": 1, "disagree": 0}, "mean_difference": -0.42, "mean_absolute_difference_as_percent_of_the_mean_size": 168.0, "mean_absolute_difference_in_changes_between_members_as_percent_of_their_mean_size": 12.5}}}, {"quantity": "the barrier, as the rise from the reactants to the highest of them, the top and the products, in eV", "methods_and_checks": ["Plane-wave PAW DFT. rev-vdW-DF2 made the structures and vibrations, from starts that learned potentials proposed, and r²SCAN+rVV10, optB88-vdW and RPBE are single points on those structures. optB88-vdW is close kin to rev-vdW-DF2, so their agreement shows little, and RPBE has no dispersion, so it binds large fragments too weakly. A star marks what is adsorbed. Each fragment is alone in its cell on a clean face, where a film that grows is crowded and rough. Energies are electronic, with no zero-point energy unless they say so. Against 15 barriers of small molecules on Ru, Rh, Ir and NiAl, derived from measurements (three are those of functionals that match molecular beams, one of them RPBE), the mean absolute error was 0.41 eV (46% of the mean size) in rev-vdW-DF2, 0.50 (55%) in r²SCAN+rVV10, 0.35 (39%) in optB88-vdW and 0.16 (18%) in RPBE. On average rev-vdW-DF2 put the 7 from the gas 0.56 eV (77%) too low, the 5 splittings on the surface 0.29 eV (31%) too low and the 3 recombinations 0.28 eV (22%) too high. In rev-vdW-DF2, 29 differences between them of over 0.2 eV (0.87 on average) were 58% off, and 86% had the right sign. So rev-vdW-DF2 missed our pass mark (0.2 eV and 25%, with differences under 50% off and 85% right in sign). RPBE met it. Trends between faces are barely tested. No measured case had a halogen, a precursor or a large ligand, or was on Mo or a silicide. In all 26 whole reactions that were checked against tabulated enthalpies (of metal halides, carbonyls and RuO₄), all four methods put the way from the gaseous precursor to the film too far uphill, by a mean 1.6 to 1.9 eV a molecule (47% to 57% of the mean size). Their spread doesn't show this error, and how it's shared among the steps is unknown."], "members": [{"member": "HfN(100)", "rev-vdW-DF2": 0.91, "r²SCAN+rVV10": 0.89, "optB88-vdW": 0.86, "RPBE": 0.66}, {"member": "HfSi(210)", "r²SCAN+rVV10": 1.22, "optB88-vdW": 1.05, "RPBE": 0.88}]}]}